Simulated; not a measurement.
{"formula": "Mn2GaGe", "space_group": "I4mm", "property": "optical response and colour of a metal", "method": {"name": "r²SCAN", "program": "dft", "known_error": "In our tests on 21 metals, its reflectance near 633 nm missed the measured one by 4 percentage points in the median, but by 19 to 28 in copper, TiN and AuAl₂, and in an earlier test by 38 in VN."}, "notes": ["The spectrum is that of independent particles, without local fields or spin–orbit coupling. The free electrons' damping isn't calculated, but taken as 0.1 eV. The transitions between bands are smeared by 0.1 eV, and their lifetimes, which would smooth peaks and dips, are left out.", "A reflectance is a flat surface's at normal incidence, and the colour is that of its mirror reflection in daylight. They and ε are means over polarisations. The film is free-standing and has that mean ε, and the sunlight is AM1.5G. The sphere is far smaller than the wavelength, and a value for a range is a mean over photon energy.", "These are the figures of the magnetic order that is given, and can change much with that order. The plasma energy and colour can be far off if the moments are false.", "The lowest plasmon is taken as the first energy at which ε₁ rises through zero with an ε₂ under 2, or under 5 if that zero is sharp. The strongest peak of energy loss can lie far higher. Over 8 eV ε₁ often grazes zero, so the plasmon can be many eV wide, and another zero could have counted. Its energy hasn't been tested against measurement.", "The remaining notes are on the crystal's structure and ground state.", "r²SCAN can give a metal moments that are too large, or that the real one lacks, and can choose the wrong order.", "r²SCAN's large moments on Mn made several metals' volumes over 5% too large in our tests."], "structure": {"cell": {"a": 2.894, "c": 14.995}, "sites": [["Mn", "2a", 0, 0, 0], ["Mn", "2a", 0, 0, 0.3879], ["Ga", "2a", 0, 0, 0.6105], ["Ge", "2a", 0, 0, 0.7773]], "relaxed_in": "r²SCAN", "starting_structure": "a calculated one from the Open Quantum Materials Database"}, "values": {"unscreened_plasma_energy_of_free_electrons_eV": 3.54, "least_unscreened_plasma_energy_over_polarisations_eV": 1.23, "polarisation_of_plasmon_and_onset": "across c", "lowest_plasmon_eV": 15.44, "interband_onset_eV": null, "reflectance_percent": {"450 nm": 53, "550 nm": 55, "633 nm": 54, "650 nm": 54}, "permittivity_at_633_nm": {"ε1": 7.2, "ε2": 26}, "interband_ε2": {"0.5 eV": 28, "0.75 eV": 31, "1 eV": 39, "1.25 eV": 34, "1.5 eV": 23, "2 eV": 26, "3 eV": 16, "5 eV": 11}, "colour_CIELAB": {"L*": 79, "a*": -1, "b*": 2, "C*": 2}, "sunlight_absorbed_by_an_opaque_piece_percent": 44, "daylight_through_a_10_nm_film_percent": 19, "width_of_hyperbolic_range_eV": 0.12, "absorption_of_a_small_sphere_in_water_um2_per_um3": {"400 to 700 nm": 12, "700 to 1350 nm": 4.3}, "mean_interband_ε2_from_800_to_2500_nm": 32}, "ground_state": {"method": "r²SCAN", "program": "dft", "energy_above_hull_meV_per_atom": 88, "magnetic_order": "ferrimagnetic"}, "notes_on_the_results": {"notes": ["The free electrons' plasma energy is 3.54 eV (4.2 across c and 1.2 along c). The plasmon is given for light polarised across c, where the crystal conducts best. That polarisation's ε₁ first rises through zero at 0.69 eV, but with an ε₂ of 32 that is too damped to count as a plasmon. The lowest zero that is sharp, or has little loss, is the plasmon at 15.44 eV.", "Up to 8 eV, the mean ε₂ of the transitions between bands has a local peak of 39 at 1.0 eV. For light polarised across c, the ε₂ of the transitions between bands is already over 1 at 0.3 eV, the lowest energy that is looked at, so no onset is given. A clear window, in which it stays under 1 just above the plasmon, is looked for only where the plasmon lies under 5 eV.", "The absorption of a small sphere of it in water has no strong, clear peak between 0.5 and 5 eV, but rises to 45 μm² per μm³ by 5 eV. The sphere's plasmon needs ε₁ near −3.5 and a small ε₂.", "From 0.3 eV, the lowest energy that is looked at, to 0.42 eV the crystal is hyperbolic: ε₁ is negative for one polarisation and positive for another, and in both larger in size than ε₂. The loss matters least at 0.30 eV, where ε is −124 + 73i across c and 47 + 17i along c. Its upper end is set by the negative ε₁, and just beyond it ε is −42 + 44i across c.", "The remaining notes are on the crystal's structure and ground state.", "Its opposed Mn moments are equal, as in an antiferromagnet, and it counts as ferrimagnetic only because no symmetry relates their sites."]}, "run_times": {"this_property": ["r²SCAN single point with independent-particle optics (4 atoms, 3,456 k-points, 30 empty bands, spin-polarised): 44 min on 4 vCPUs (AMD EPYC)."]}}